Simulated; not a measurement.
{"formula": "CaLaCo", "space_group": "Cmcm", "property": "a calculation that gave no result", "of": {"calculation": "the spins' linear response", "settings": {"transition": "Néel", "functional": "r2SCAN"}}, "method": {"name": "the spins' linear response, for the crystal as relaxed in r²SCAN", "program": "dft"}, "notes": ["The remaining notes are on the crystal's structure and ground state.", "r²SCAN puts the magnetic metals Cr, Fe and Co too low in energy beside many of their compounds, so one that has been made can seem unstable, most of all where that element is among its competing phases.", "r²SCAN can give a metal moments that are too large, or that the real one lacks, and can choose the wrong order."], "caution": "The crystal's structure or ground state is in some doubt; see the notes after the results.", "structure": {"cell": {"a": 4.071, "b": 23.043, "c": 4.008}, "sites": [["Ca", "4c", 0, 0.1926, 0.25], ["La", "4c", 0, 0.4283, 0.25], ["Co", "4c", 0, 0.0226, 0.25]], "relaxed_in": "r²SCAN", "starting_structure": "a calculated one from the Alexandria database"}, "ground_state": {"method": "r²SCAN", "program": "dft", "energy_above_hull_meV_per_atom": 73, "magnetic_order": "antiferromagnetic"}, "notes_on_the_results": {"notes": ["The calculation in r²SCAN gave no ordering temperature. The response couldn't be completed, as happens where a moment dies on the finer mesh or the state is unstable, so there are no values.", "The remaining notes are on the crystal's structure and ground state.", "Another structure of this formula, one built by analogy with a form of NaLaCo, in space group P-3m1, lies 51 meV per atom below the crystal.", "In its magnetic order, a distortion strains the crystal by up to 0.4%, which is averaged out in the structure that is given."]}, "run_times": {"this_calculation": ["r²SCAN single point (12 atoms, 48 k-points, spin-polarised, light settings): 67 s on 4 vCPUs (Intel Xeon).", "r²SCAN single point with exchange couplings, stopped by an error (12 atoms, 252 k-points, spin-polarised): 20 min on 16 vCPUs (Intel Xeon).", "Together these used 5.4 vCPU-hours."]}}